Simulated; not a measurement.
{"material": "amorphous SiO₂/largely crystalline HfO₂ with an oxide layer of 50% Mg and 50% Sc, at 10.9×10¹⁴ cations/cm²", "family": "thinner and thicker dipole layers between amorphous silica and largely crystalline hafnia", "design": {"dopant": "Sc", "codopant": "Mg", "share": 50, "cations": 12}, "added_cations_1e14_per_cm2": {"Mg": 5.44, "Sc": 5.44}, "method": "Learned potentials made this structure. NEP89 quenched the two films, and PET-MAD relaxed them, and then, with every mass set to 25 u, melted the middle of the stack at 5000 K, held it at 3200 K for 4.5 ps, cooled it to 1400 K in 9 ps and then to 100 K, and relaxed it. r²SCAN at 500 eV (PAW, Γ point, dipole correction) then relaxed it for up to 12 steps, towards 0.12 eV/Å. Atoms tagged 0 stayed where the potentials put them, and those tagged 2 moved as one body. The undoped stacks' and crystalline oxides' values were calculated beforehand in the DFT code, with the same PAW files. A threshold shift is the vacuum step of a blank, which is the same stack with a layer of HfO₂, less this stack's. The blank's layer has as many cations as this one. What HSE06 adds to the blank is taken from a blank with eight. No cell was tested for whether bonds still join the silica to the hafnia.", "check_against_measurements": "At this dose the method failed its check. With La, Al and Y, mean shifts from the blank were 0.37 V off, where predicting no shift gives 0.29, though the three came out in the measured order. From the stack with no layer, which wasn't the check's zero, they were 0.20 V off. The measured values were interpolated or scaled from other doses, and the other elements and quantities are unchecked at this one. Measured with Mg alone, in other stacks: −0.2 V (Ritzenthaler et al., ICICDT 2015) and −0.5 V (Sato et al., VLSI Symposium 2008), both at unknown doses. Measured with Sc alone, in other stacks: −0.05 V for a whole film of its oxide, with fixed charge taken out (Adachi et al., ECS Transactions 11(4), 157, 2007).", "limits": "There is no silicon channel, gate metal or fixed charge, and the layer was put at the interface by hand. The potentials have no explicit long-range electrostatics. PET-MAD's energies favour large dipoles more than r²SCAN's do, so it probably exaggerates differences between layers. The slab's free faces can set its gap. The melt's height is fixed by an assumed volume for each oxide, which the added thickness mostly repeats.", "note": "This is one small glass. Its step scatters from glass to glass by 0.6 to 1.2 V, depending on the layer, so only the mean of many is a prediction. A state's shares are as the DFT code divides it among the atoms, and another division would give other shares.", "zero_of_the_shifts": "The blank only adds HfO₂ to HfO₂, which should shift nothing, yet its vacuum step lies 0.41 ± 0.05 V from that of the stack with no layer, for an unknown cause. So the zero of these shifts is unsure by about that much, and those from the blank were mostly more negative than the measured ones.", "threshold_shift_of_all_cells_V": {"mean": -0.558, "standard_error": 0.078, "cells": 127, "mean_from_the_stack_with_no_layer": -0.146}, "r2SCAN": {"vacuum_step_hafnia_less_silica_eV": -0.858, "slab_gap_eV": 4.35, "highest_filled_state_shares": {"O": 0.95, "Si": 0.0, "Hf": 0.04, "Sc": 0.01, "Mg": 0.01}, "lowest_empty_state_shares": {"O": 0.52, "Si": 0.04, "Hf": 0.17, "Sc": 0.11, "Mg": 0.15}, "threshold_shift_V": -1.016, "largest_force_left_eV_per_angstrom": 0.449, "dopants": {"Mg": {"effective_coordination_number": 4.18, "oxygen_bond_angstrom": 2.032, "share_of_its_oxygens_on_Si": 0.3, "share_of_its_oxygens_on_Hf": 0.61}, "Sc": {"effective_coordination_number": 5.12, "oxygen_bond_angstrom": 2.102, "share_of_its_oxygens_on_Si": 0.38, "share_of_its_oxygens_on_Hf": 0.54}}, "Si_O_Si_bridges": 43, "oxygens_on_one_Si": 10, "O_O_bonds": 0}, "structure_from_the_learned_potentials": {"cell_angstrom": [10.5, 10.5, 29.0], "elements": "O O O O Si O O Si O Si O Si O O O O O Si Si O O Si Si Si O Si O O O Si O O O Si Si O O O Si O Si O O Si O Si O O Si O O O O O Si O O O O O O Si O Si Si O O O Si O O Si O O Hf O O O O O Hf O Hf Hf O O O Hf Hf O Hf Hf O O Hf Hf O O O O O O O O O Hf O O Hf Hf O O O O O O O Hf O O O Hf Hf Hf O Hf Hf O O O Hf O O O Hf O O O Hf O Hf O Hf O Sc O O Mg Mg O Sc O O Mg Mg O O Sc O Sc O O Mg O O Sc O O Mg O Sc", "tags": "111010101100111010101010011111110101000001110000000000011001110011110001112212122212112122222111111122121221212212112121112111222212211221112122111111111111111111111111111", "positions_angstrom": [[1.828, 2.734, 12.486], [8.178, 8.064, 9.92], [9.38, 3.86, 10.946], [5.884, 2.443, 5.458], [9.704, 2.279, 10.652], [0.564, 1.267, 5.373], [5.607, 3.497, 18.225], [8.22, 1.629, 8.258], [8.831, 5.805, 9.002], [2.201, 5.633, 10.03], [4.979, 0.571, 7.224], [3.121, 4.092, 7.641], [6.717, 0.518, 11.929], [1.032, 9.532, 9.806], [9.479, 10.227, 14.291], [8.508, 2.124, 5.219], [9.73, 1.509, 12.046], [9.2, 8.319, 5.836], [1.887, 8.57, 8.84], [8.0, 7.351, 5.23], [5.314, 0.737, 9.811], [5.835, 0.018, 8.477], [8.909, 7.864, 11.407], [1.862, 1.843, 8.736], [3.276, 1.653, 5.59], [4.521, 8.029, 8.874], [8.384, 1.861, 9.809], [3.252, 4.917, 9.018], [1.698, 0.249, 12.065], [3.975, 7.961, 11.755], [7.931, 0.602, 16.585], [0.741, 4.982, 9.76], [7.012, 6.582, 7.506], [9.727, 5.262, 10.229], [3.934, 6.487, 6.128], [3.383, 9.182, 8.926], [9.583, 1.3, 7.455], [5.411, 6.386, 5.434], [4.66, 1.943, 6.408], [0.157, 7.94, 5.186], [6.974, 6.236, 5.905], [1.932, 7.148, 9.552], [2.872, 1.738, 10.025], [7.827, 1.898, 15.484], [1.915, 0.639, 7.644], [9.534, 1.0, 5.852], [1.792, 3.168, 7.773], [2.84, 7.321, 5.269], [8.152, 7.243, 8.467], [7.395, 0.229, 8.07], [2.162, 9.77, 5.383], [4.149, 7.168, 7.57], [7.429, 4.682, 5.587], [3.195, 5.057, 6.353], [1.643, 8.293, 5.766], [4.563, 9.492, 11.696], [4.53, 7.299, 10.344], [9.048, 9.944, 5.584], [7.467, 2.858, 7.5], [7.838, 8.091, 12.628], [7.245, 3.073, 16.426], [5.244, 0.42, 11.39], [4.41, 3.12, 7.497], [1.981, 0.748, 5.998], [2.578, 1.61, 11.643], [0.474, 1.977, 9.66], [5.857, 8.887, 8.614], [4.164, 1.442, 12.229], [7.337, 3.072, 5.892], [9.196, 7.953, 7.438], [1.437, 8.235, 7.363], [1.176, 9.327, 11.416], [7.662, 0.616, 19.547], [0.566, 8.567, 20.088], [2.255, 0.521, 23.386], [0.502, 6.919, 23.81], [2.359, 3.545, 17.954], [2.258, 9.767, 21.802], [5.569, 0.903, 18.004], [5.756, 9.775, 21.798], [9.254, 0.522, 23.384], [5.755, 7.248, 21.999], [9.311, 9.922, 19.779], [5.755, 0.524, 23.382], [7.418, 3.355, 20.092], [0.42, 0.588, 19.8], [5.755, 1.998, 21.992], [7.376, 2.249, 18.335], [7.506, 8.361, 22.282], [7.506, 4.479, 23.755], [5.755, 5.774, 23.387], [0.506, 3.107, 22.284], [4.006, 4.478, 23.758], [0.601, 3.448, 20.122], [9.467, 9.51, 16.182], [2.362, 3.623, 15.868], [0.081, 7.716, 16.216], [3.912, 3.429, 20.182], [4.399, 8.097, 16.27], [0.261, 0.224, 16.916], [0.505, 4.477, 23.755], [9.256, 7.243, 21.989], [4.294, 3.478, 15.442], [7.508, 6.921, 23.809], [7.476, 8.63, 20.195], [7.506, 3.111, 22.281], [2.255, 7.24, 21.996], [2.316, 6.263, 17.94], [4.004, 8.359, 22.286], [9.289, 4.619, 19.59], [7.505, 9.729, 23.757], [0.504, 9.727, 23.752], [7.554, 5.865, 19.844], [2.255, 1.99, 21.994], [4.061, 8.653, 19.984], [3.993, 5.948, 19.802], [4.003, 6.92, 23.814], [5.745, 4.909, 19.695], [9.256, 1.993, 21.994], [7.933, 7.975, 15.848], [9.107, 5.962, 17.787], [2.219, 4.847, 19.611], [4.004, 3.11, 22.284], [4.042, 7.447, 18.182], [6.116, 9.268, 14.452], [2.244, 10.052, 19.684], [2.255, 5.77, 23.387], [5.754, 4.526, 21.8], [4.004, 1.67, 23.81], [4.006, 9.728, 23.759], [4.02, 2.134, 18.67], [7.504, 1.672, 23.807], [9.253, 9.771, 21.799], [9.206, 8.683, 18.206], [5.803, 10.023, 19.716], [9.256, 4.52, 21.798], [0.505, 1.668, 23.813], [0.433, 5.91, 19.616], [0.63, 7.447, 18.217], [3.953, 0.124, 15.429], [9.255, 5.773, 23.381], [1.717, 1.895, 15.239], [0.506, 8.356, 22.281], [2.257, 4.519, 21.803], [6.602, 7.315, 14.151], [1.395, 4.818, 14.734], [9.574, 6.374, 11.431], [2.155, 0.288, 16.403], [4.67, 1.74, 14.431], [10.164, 8.866, 11.8], [8.995, 6.297, 15.862], [2.649, 5.56, 11.542], [7.146, 5.652, 15.064], [4.096, 8.825, 14.495], [5.927, 4.542, 16.307], [4.566, 7.392, 13.156], [2.432, 1.022, 18.184], [7.501, 7.35, 18.482], [9.276, 3.008, 18.305], [5.698, 9.867, 16.389], [2.346, 8.285, 11.926], [5.753, 6.132, 17.912], [0.573, 2.058, 18.526], [2.243, 8.812, 18.066], [9.188, 2.385, 14.804], [7.6, 10.199, 13.4], [4.065, 0.688, 20.078], [5.942, 8.789, 18.14], [1.761, 4.628, 12.878], [6.647, 1.375, 14.492], [0.09, 1.475, 13.811]]}, "structure_after_r2SCAN": {"cell_angstrom": [10.5, 10.5, 29.0], "elements": "O O O O Si O O Si O Si O Si O O O O O Si Si O O Si Si Si O Si O O O Si O O O Si Si O O O Si O Si O O Si O Si O O Si O O O O O Si O O O O O O Si O Si Si O O O Si O O Si O O Hf O O O O O Hf O Hf Hf O O O Hf Hf O Hf Hf O O Hf Hf O O O O O O O O O Hf O O Hf Hf O O O O O O O Hf O O O Hf Hf Hf O Hf Hf O O O Hf O O O Hf O O O Hf O Hf O Hf O Sc O O Mg Mg O Sc O O Mg Mg O O Sc O Sc O O Mg O O Sc O O Mg O Sc", "tags": "111010101100111010101010011111110101000001110000000000011001110011110001112212122212112122222111111122121221212212112121112111222212211221112122111111111111111111111111111", "positions_angstrom": [[1.888, 2.868, 12.276], [8.133, 8.034, 9.915], [9.314, 3.864, 10.861], [5.884, 2.443, 5.458], [9.692, 2.287, 10.632], [0.564, 1.267, 5.373], [6.082, 3.827, 17.879], [8.22, 1.629, 8.258], [9.062, 5.873, 8.987], [2.366, 5.77, 10.089], [4.979, 0.571, 7.224], [3.121, 4.092, 7.641], [6.713, 0.473, 11.736], [1.084, 9.612, 9.765], [9.91, 10.391, 14.017], [8.508, 2.124, 5.219], [9.698, 1.475, 12.002], [9.2, 8.319, 5.836], [1.912, 8.622, 8.814], [8.0, 7.351, 5.23], [5.185, 0.621, 9.787], [5.835, 0.018, 8.477], [8.89, 7.898, 11.399], [1.862, 1.843, 8.736], [3.276, 1.653, 5.59], [4.556, 8.07, 8.832], [8.386, 1.823, 9.804], [3.238, 4.916, 9.032], [1.743, 0.344, 12.001], [3.903, 7.776, 11.779], [8.348, 0.861, 16.216], [0.933, 5.012, 10.384], [7.012, 6.582, 7.506], [9.786, 5.303, 10.33], [3.934, 6.487, 6.128], [3.407, 9.206, 8.87], [9.583, 1.3, 7.455], [5.411, 6.386, 5.434], [4.66, 1.943, 6.408], [0.157, 7.94, 5.186], [6.974, 6.236, 5.905], [1.89, 7.168, 9.493], [2.927, 1.772, 9.949], [8.267, 2.173, 15.137], [1.915, 0.639, 7.644], [9.534, 1.0, 5.852], [1.792, 3.168, 7.773], [2.84, 7.321, 5.269], [8.152, 7.243, 8.467], [7.395, 0.229, 8.07], [2.162, 9.77, 5.383], [4.149, 7.168, 7.57], [7.429, 4.682, 5.587], [3.195, 5.057, 6.353], [1.643, 8.293, 5.766], [4.458, 9.49, 11.881], [4.592, 7.403, 10.302], [9.048, 9.944, 5.584], [7.467, 2.858, 7.5], [7.915, 8.237, 12.616], [7.679, 3.332, 16.085], [5.209, 0.336, 11.372], [4.41, 3.12, 7.497], [1.981, 0.748, 5.998], [2.664, 1.677, 11.559], [0.487, 2.007, 9.661], [5.894, 8.885, 8.513], [4.225, 1.497, 12.148], [7.337, 3.072, 5.892], [9.196, 7.953, 7.438], [1.437, 8.235, 7.363], [1.19, 9.396, 11.381], [8.176, 0.94, 19.154], [1.131, 8.922, 19.686], [2.751, 0.884, 23.002], [0.998, 7.282, 23.426], [2.808, 3.883, 17.594], [2.754, 10.13, 21.418], [6.059, 1.243, 17.672], [6.252, 10.138, 21.414], [9.75, 0.885, 23.0], [6.251, 7.611, 21.615], [9.818, 10.256, 19.411], [6.251, 0.888, 22.999], [7.907, 3.711, 19.72], [0.906, 0.933, 19.435], [6.251, 2.361, 21.609], [7.864, 2.583, 17.998], [8.002, 8.724, 21.898], [8.002, 4.842, 23.371], [6.251, 6.137, 23.003], [1.003, 3.47, 21.9], [4.502, 4.841, 23.375], [1.096, 3.829, 19.756], [9.841, 9.71, 15.876], [2.757, 3.887, 15.527], [0.446, 7.932, 15.844], [4.386, 3.791, 19.8], [5.112, 8.256, 15.754], [0.727, 0.335, 16.529], [1.001, 4.84, 23.371], [9.752, 7.606, 21.605], [4.701, 3.735, 15.134], [8.004, 7.284, 23.425], [7.949, 8.989, 19.814], [8.002, 3.474, 21.897], [2.751, 7.603, 21.612], [2.829, 6.603, 17.537], [4.5, 8.722, 21.902], [9.759, 4.976, 19.195], [8.002, 10.092, 23.373], [1.0, 10.09, 23.369], [8.03, 6.222, 19.487], [2.751, 2.353, 21.61], [4.521, 8.999, 19.612], [4.488, 6.318, 19.405], [4.499, 7.283, 23.43], [6.233, 5.26, 19.325], [9.752, 2.356, 21.61], [8.214, 8.174, 15.878], [9.505, 6.146, 17.419], [2.709, 5.217, 19.229], [4.501, 3.474, 21.9], [4.568, 7.76, 17.774], [6.605, 9.664, 14.204], [2.748, 10.374, 19.302], [2.751, 6.134, 23.004], [6.251, 4.889, 21.416], [4.501, 2.033, 23.426], [4.503, 10.092, 23.375], [4.495, 2.462, 18.317], [8.0, 2.035, 23.424], [9.749, 10.134, 21.415], [9.73, 8.931, 17.916], [6.29, 10.361, 19.352], [9.752, 4.883, 21.414], [1.001, 2.031, 23.429], [0.915, 6.276, 19.18], [1.169, 7.802, 17.801], [4.434, 0.429, 15.18], [9.751, 6.136, 22.997], [2.152, 2.128, 14.962], [1.002, 8.72, 21.897], [2.754, 4.882, 21.419], [6.659, 7.589, 14.345], [1.651, 5.019, 14.447], [9.521, 6.4, 11.508], [2.625, 0.515, 16.12], [5.143, 2.029, 14.148], [10.154, 8.941, 11.663], [9.376, 6.512, 15.534], [3.055, 5.934, 11.556], [7.554, 5.886, 14.832], [4.558, 9.28, 14.038], [6.339, 4.762, 15.995], [4.7, 7.446, 13.152], [2.885, 1.37, 17.841], [7.974, 7.681, 18.054], [9.764, 3.311, 17.951], [6.21, 10.21, 16.068], [2.295, 8.321, 11.884], [6.236, 6.443, 17.544], [1.09, 2.466, 18.253], [2.806, 9.168, 17.598], [9.668, 2.671, 14.57], [8.062, 10.468, 13.013], [4.545, 1.043, 19.724], [6.357, 9.11, 17.802], [1.783, 4.803, 12.578], [7.141, 1.729, 14.072], [0.478, 1.624, 13.658]]}, "run_times": ["melt and quench of 2 cells with the learned potential PET-MAD, 64 runs (171 atoms): 2,186 to 6,576 s each on 4 vCPUs (AMD EPYC, Intel Xeon).", "r²SCAN relaxation, 127 runs (171 atoms): 106 to 808 s each on 16 vCPUs (AMD EPYC, Intel Xeon).", "HSE06 single point, 4 runs (171 atoms): 643 to 748 s each on 16 vCPUs (AMD EPYC)."]}